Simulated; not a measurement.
{"formula": "Pb2WO5", "space_group": "C2/m", "property": "elastic stiffness", "method": {"name": "r²SCAN, from the stresses under strains of about 1% with the atoms relaxed, at 0 K", "program": "dft", "known_error": "In our tests of r²SCAN on semiconductors and insulators without moments, the bulk modulus was typically 6% from the measured one (167 crystals), and the shear modulus 4%, mostly too high (57)."}, "notes": ["The constants are the independent ones, in Voigt's notation, with x along a and y in the plane of a and b.", "The first three moduli are a polycrystal's, as Hill's means of Reuss's and Voigt's bounds, and they give the sound speeds and the Debye temperature. The hydrostatic bulk modulus is a single crystal's, in the limit of zero pressure. The minimum conductivity is Cahill's estimate of what vibrations alone would carry in the same solid fully disordered, at high temperature, and isn't the crystal's.", "An elastically stable crystal can still have unstable vibrations.", "The values leave out spin–orbit coupling.", "The remaining notes are on the crystal's structure and ground state.", "In a wide-gap oxide of Ti, V, Nb, Ta, Mo or W, the gap in r²SCAN is typically 0 to 15% below the measured edge of absorption, by our tests.", "With spin–orbit coupling a gap in r²SCAN is usually too narrow, so it needn't be nearer the real one than the gap without."], "caution": "Some of these results are doubtful; see the notes after them.", "structure": {"cell": {"a": 14.28, "b": 5.835, "c": 7.381, "beta": 113.32}, "sites": [["Pb", "4i", 0.0111, 0, 0.253], ["Pb", "4i", 0.3649, 0, 0.8864], ["W", "4i", 0.3315, 0, 0.3396], ["O", "4g", 0, 0.2471, 0], ["O", "4i", 0.2008, 0, 0.304], ["O", "4i", 0.411, 0, 0.599], ["O", "8j", 0.1446, 0.2568, 0.7801]], "relaxed_in": "r²SCAN", "starting_structure": "a calculated one from the Materials Project"}, "values": {"bulk_modulus_GPa": 35.0, "shear_modulus_GPa": 16.2, "young_modulus_GPa": 42.1, "poisson_ratio": 0.3, "elastically_stable": true, "elastic_constants_GPa": {"C11": 73.0, "C12": 32.7, "C13": 13.2, "C22": 79.7, "C23": 10.4, "C33": 63.0, "C44": 7.6, "C55": 20.5, "C66": 13.3, "C15": 3.1, "C25": 4.7, "C35": -16.0, "C46": 2.0}, "density_g_per_cm3": 7.98, "hydrostatic_bulk_modulus_GPa": 33.5, "bulk_modulus_bounds_GPa": [33.5, 36.5], "shear_modulus_bounds_GPa": [13.5, 18.9], "universal_anisotropy_index": 2.1, "bulk_over_shear_modulus": 2.16, "young_moduli_along_x_y_z_GPa": [57.5, 63.4, 46.3], "linear_compressibilities_along_x_y_z_per_TPa": [7.37, 6.93, 15.6], "longitudinal_sound_speed_km_per_s": 2.66, "transverse_sound_speed_km_per_s": 1.43, "mean_sound_speed_km_per_s": 1.59, "debye_temperature_K": 182, "minimum_lattice_thermal_conductivity_W_per_m_K": 0.45}, "ground_state": {"method": "r²SCAN", "program": "dft", "energy_above_hull_meV_per_atom": 5, "magnetic_order": "none"}, "notes_on_the_results": {"notes": ["The crystal is so anisotropic that its polycrystal's shear modulus, and what follows from that, is only a rough guide."]}, "run_times": {"this_property": ["r²SCAN relaxation in a fixed cell for the elastic constants, 3 runs (16 atoms, 60 k-points, 6 steps): 13 to 14 s each on 16 vCPUs, summing to 40 s.", "r²SCAN relaxation in a fixed cell for the elastic constants, 3 runs (16 atoms, 60 k-points): from 17 s (1 step) to 32 s (6 steps) on 4 vCPUs, summing to 77 s.", "r²SCAN relaxation in a fixed cell for the elastic constants, 3 runs (16 atoms, 60 k-points): from 3 s (5 steps) to 4 s (7 steps) on one H100 GPU, summing to 11 s.", "Together these used 16 vCPU-minutes and 11 s of an H100."]}}